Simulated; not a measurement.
{"material": "amorphous SiO₂/largely crystalline HfO₂ with an oxide layer of 75% Al and 25% Eu", "family": "dipole layers between amorphous silica and largely crystalline hafnia", "design": {"dopant": "Eu", "codopant": "Al", "share": 75}, "added_cations_1e14_per_cm2": {"Al": 5.44, "Eu": 1.81}, "method": "Learned potentials made this structure. NEP89 quenched the two films, and PET-MAD relaxed them, and then, with every mass set to 25 u, melted the middle of the stack at 5000 K, held it at 3200 K for 4.5 ps, cooled it to 1400 K in 9 ps and then to 100 K, and relaxed it. r²SCAN in VASP at 420 eV (PAW, Γ point, dipole correction) then relaxed it for up to 12 steps, towards 0.12 eV/Å. Atoms tagged 0 stayed where the potentials put them, and those tagged 2 moved as one body. A threshold shift is the vacuum step of a blank, which is the same stack with a layer of HfO₂, less this stack's. The learned potential is poor for open 4f shells, so it melted Y in place of Eu, and only the DFT relaxation tells the two apart. There Eu is trivalent, with its 4f electrons held in the core, so their levels are left out of the gap. Our DFT code has no PAW file of Eu, Gd or Yb with 4f in the core, so VASP calculated these cells. The undoped ones are our DFT code's.", "check_against_measurements": "This method missed its check: for six elements, differences between mean shifts were 0.32 V off, where 0.25 was allowed and predicting no change gives 0.44. That supports a large change's direction, and not its size. The other quantities are unchecked. Measured with Al alone, in other stacks: +40 mV for each 10¹⁴/cm² (Suarez-Segovia et al., IEEE Electron Device Letters), and +0.12 V for 0.56 nm of its oxide (Zheng et al., IEEE Transactions on Electron Devices, 2022). No measured shift was compared for Eu.", "limits": "There is no silicon channel, gate metal or fixed charge, and the layer was put at the interface by hand. The potentials have no explicit long-range electrostatics. PET-MAD's energies favour large dipoles more than r²SCAN's do, so it probably exaggerates differences between layers. The slab's free faces can set its gap. The melt's height is fixed by an assumed volume for each oxide, which the added thickness mostly repeats.", "note": "This is one small glass. Its step scatters from glass to glass by 0.6 to 1.2 V, depending on the layer, so only the mean of many is a prediction. A state's shares are of its weight inside VASP's PAW spheres, and another division would give other shares.", "zero_of_the_shifts": "The blank only adds HfO₂ to HfO₂, which should shift nothing, yet its vacuum step lies 0.26 ± 0.05 V from that of the stack with no layer, for an unknown cause. So the zero of these shifts is unsure by about that much, and those from the blank were mostly more negative than the measured ones.", "threshold_shift_of_all_cells_V": {"mean": 0.061, "standard_error": 0.088, "cells": 125, "mean_from_the_stack_with_no_layer": 0.329}, "r2SCAN": {"vacuum_step_hafnia_less_silica_eV": -2.326, "slab_gap_eV": 3.662, "highest_filled_state_shares": {"O": 0.95, "Si": 0.01, "Hf": 0.01, "Eu": 0.03, "Al": 0.0}, "lowest_empty_state_shares": {"O": 0.14, "Si": 0.0, "Hf": 0.86, "Eu": 0.0, "Al": 0.0}, "threshold_shift_V": 1.06, "largest_force_left_eV_per_angstrom": 0.095, "dopants": {"Al": {"effective_coordination_number": 3.91, "oxygen_bond_angstrom": 1.779, "share_of_its_oxygens_on_Si": 0.47, "share_of_its_oxygens_on_Hf": 0.42}, "Eu": {"effective_coordination_number": 4.85, "oxygen_bond_angstrom": 2.275, "share_of_its_oxygens_on_Si": 0.55, "share_of_its_oxygens_on_Hf": 0.55}}, "Si_O_Si_bridges": 42, "oxygens_on_one_Si": 12, "O_O_bonds": 0}, "structure_from_the_learned_potentials": {"cell_angstrom": [10.5, 10.5, 29.0], "elements": "O O Si O O O O O O Si Si O Si Si Si O O O Si O O O Si O O O Si Si O O Si O O O Si O Si O O Si O O O O O Si O Si O Si Si O O Si Si Si O O O O O Si O O O O Si Si O O O O Hf O O Hf Hf O O Hf O O O Hf O O O O O O O O O Hf O O O Hf Hf O O Hf O Hf O O Hf O Hf O Hf O O O Hf O Hf Hf O O O O O Hf Hf O Hf Hf Hf Hf O O O O O O Hf O O O O Hf O O Eu O O O Al O O O O Al O Al Al O O O Al Al Eu O", "tags": "01111011100000101111101111100001011011100010001001100011011011101101010121122121111122211211222211222111122221212111122222112112111111221122222211111111111111111111", "positions_angstrom": [[4.499, 5.243, 8.27], [1.965, 2.85, 10.04], [5.371, 6.464, 12.305], [6.636, 7.511, 12.549], [2.636, 9.544, 12.313], [5.368, 9.921, 8.099], [5.459, 5.143, 13.221], [9.567, 0.192, 10.476], [1.135, 4.492, 11.886], [0.792, 3.009, 8.92], [7.914, 2.068, 6.646], [8.447, 5.785, 8.779], [2.76, 0.124, 5.905], [0.438, 2.083, 6.135], [9.152, 6.334, 10.216], [2.792, 8.955, 5.492], [8.56, 2.146, 12.088], [8.966, 7.984, 10.337], [8.596, 2.377, 13.702], [0.252, 6.122, 9.996], [10.454, 9.077, 12.327], [0.823, 3.657, 5.751], [3.728, 10.004, 11.191], [6.104, 1.303, 10.059], [8.791, 5.664, 11.673], [7.209, 2.972, 14.239], [2.868, 2.12, 14.331], [3.788, 9.513, 8.293], [1.086, 4.467, 8.201], [6.609, 2.054, 5.641], [2.963, 7.455, 6.323], [1.604, 7.101, 11.953], [4.731, 3.863, 6.015], [5.595, 1.899, 12.603], [4.379, 5.031, 9.896], [4.02, 1.155, 5.487], [1.702, 2.965, 11.669], [1.686, 8.371, 14.314], [5.251, 9.496, 11.42], [8.201, 5.135, 7.322], [9.337, 1.757, 5.892], [6.716, 5.608, 6.753], [2.82, 2.798, 12.822], [8.079, 3.522, 7.35], [2.84, 0.066, 7.525], [6.01, 0.874, 8.515], [5.346, 6.051, 10.722], [5.057, 2.26, 6.173], [9.622, 5.495, 6.552], [9.723, 1.714, 11.036], [5.064, 2.052, 11.105], [3.342, 8.028, 7.8], [1.396, 0.926, 5.445], [5.08, 5.308, 6.74], [1.413, 8.504, 12.693], [1.486, 5.82, 10.995], [7.493, 1.018, 7.836], [0.578, 1.83, 11.941], [4.149, 7.368, 12.799], [1.676, 6.366, 6.34], [2.869, 5.509, 10.244], [6.448, 9.126, 12.454], [9.905, 2.763, 9.788], [4.261, 6.503, 5.942], [3.265, 9.39, 9.801], [9.64, 3.693, 14.0], [0.707, 5.04, 6.689], [9.235, 9.297, 11.262], [0.707, 1.94, 7.717], [4.726, 3.529, 10.473], [5.08, 1.998, 7.786], [7.9, 9.686, 12.085], [9.019, 4.737, 22.016], [6.693, 7.742, 18.218], [5.636, 8.238, 15.975], [3.768, 2.15, 23.121], [7.268, 2.151, 23.123], [1.098, 7.482, 17.252], [5.517, 6.099, 23.496], [1.309, 6.62, 15.442], [1.823, 2.154, 18.956], [7.884, 5.539, 17.58], [8.68, 8.297, 15.947], [7.331, 7.023, 16.199], [0.264, 8.873, 21.74], [9.02, 3.294, 23.545], [3.767, 8.872, 21.737], [9.047, 1.143, 14.614], [7.364, 10.373, 17.715], [3.772, 6.151, 21.538], [3.411, 5.042, 17.637], [0.424, 10.192, 17.78], [7.262, 8.871, 21.738], [9.012, 9.985, 22.023], [7.266, 6.152, 21.538], [9.013, 0.851, 23.496], [5.539, 0.035, 19.686], [0.231, 6.464, 19.487], [5.515, 9.989, 22.026], [7.272, 3.622, 21.73], [2.017, 3.292, 23.539], [0.232, 0.841, 19.413], [7.143, 2.67, 18.013], [2.116, 8.892, 18.277], [8.892, 4.888, 19.921], [0.268, 6.153, 21.536], [5.52, 4.739, 22.014], [5.516, 0.854, 23.502], [0.264, 7.396, 23.126], [9.003, 10.29, 19.935], [3.766, 7.397, 23.126], [9.233, 2.219, 19.384], [9.012, 8.54, 23.55], [2.019, 10.232, 19.902], [8.87, 3.787, 18.115], [10.396, 6.307, 14.184], [7.458, 6.383, 19.446], [0.266, 2.149, 23.12], [2.015, 6.097, 23.492], [3.77, 3.621, 21.728], [2.016, 0.85, 23.493], [0.264, 0.902, 21.536], [3.325, 6.416, 15.285], [7.472, 0.999, 19.351], [7.262, 7.396, 23.127], [5.54, 5.435, 19.825], [1.755, 3.91, 17.94], [2.015, 9.984, 22.021], [5.55, 9.294, 17.691], [3.722, 6.17, 19.364], [1.397, 4.547, 15.902], [5.654, 4.437, 16.058], [2.073, 4.892, 19.817], [10.15, 2.818, 16.888], [3.774, 0.902, 21.539], [2.016, 8.54, 23.549], [3.687, 1.102, 19.286], [1.368, 1.922, 14.87], [7.263, 0.902, 21.539], [0.268, 3.622, 21.726], [5.513, 8.543, 23.555], [2.02, 4.736, 22.014], [9.016, 6.099, 23.494], [5.518, 3.296, 23.541], [3.975, 8.606, 14.413], [3.625, 10.28, 17.746], [4.495, 2.48, 18.226], [5.845, 1.32, 15.871], [6.458, 4.493, 14.441], [1.935, 7.514, 19.74], [3.62, 3.197, 15.31], [0.126, 5.002, 18.126], [4.036, 7.915, 18.4], [3.878, 4.85, 15.87], [7.741, 5.727, 14.602], [5.5, 1.052, 14.167], [5.683, 2.705, 16.899], [3.72, 0.733, 14.316], [3.726, 1.102, 11.016], [9.125, 7.501, 19.541], [0.326, 3.225, 15.295], [9.137, 5.454, 13.407], [9.144, 10.325, 16.289], [5.944, 9.823, 13.838]]}, "structure_after_r2SCAN": {"cell_angstrom": [10.5, 10.5, 29.0], "elements": "O O Si O O O O O O Si Si O Si Si Si O O O Si O O O Si O O O Si Si O O Si O O O Si O Si O O Si O O O O O Si O Si O Si Si O O Si Si Si O O O O O Si O O O O Si Si O O O O Hf O O Hf Hf O O Hf O O O Hf O O O O O O O O O Hf O O O Hf Hf O O Hf O Hf O O Hf O Hf O Hf O O O Hf O Hf Hf O O O O O Hf Hf O Hf Hf Hf Hf O O O O O O Hf O O O O Hf O O Eu O O O Al O O O O Al O Al Al O O O Al Al Eu O", "tags": "01111011100000101111101111100001011011100010001001100011011011101101010121122121111122211211222211222111122221212111122222112112111111221122222211111111111111111111", "positions_angstrom": [[4.499, 5.243, 8.27], [1.944, 2.862, 10.044], [5.291, 6.583, 12.229], [6.53, 7.641, 12.588], [2.505, 9.662, 12.247], [5.368, 9.921, 8.099], [5.328, 5.271, 13.176], [9.535, 0.285, 10.332], [1.067, 4.581, 11.808], [0.792, 3.009, 8.92], [7.914, 2.068, 6.646], [8.447, 5.785, 8.779], [2.76, 0.124, 5.905], [0.438, 2.083, 6.135], [9.165, 6.418, 10.121], [2.792, 8.955, 5.492], [8.418, 2.248, 11.91], [8.951, 8.065, 10.17], [8.533, 2.463, 13.521], [0.268, 6.232, 9.905], [10.338, 9.161, 12.206], [0.823, 3.657, 5.751], [3.635, 10.09, 11.147], [6.08, 1.329, 10.056], [8.774, 5.776, 11.572], [7.162, 3.026, 14.158], [2.825, 2.189, 14.259], [3.788, 9.513, 8.293], [1.086, 4.467, 8.201], [6.609, 2.054, 5.641], [2.963, 7.455, 6.323], [1.51, 7.187, 11.916], [4.731, 3.863, 6.015], [5.507, 2.058, 12.561], [4.377, 5.101, 9.88], [4.02, 1.155, 5.487], [1.6, 3.041, 11.638], [1.524, 8.511, 14.236], [5.143, 9.589, 11.446], [8.201, 5.135, 7.322], [9.337, 1.757, 5.892], [6.716, 5.608, 6.753], [2.724, 2.868, 12.767], [8.079, 3.522, 7.35], [2.84, 0.066, 7.525], [6.01, 0.874, 8.515], [5.382, 6.124, 10.666], [5.057, 2.26, 6.173], [9.622, 5.495, 6.552], [9.636, 1.793, 10.934], [5.019, 2.124, 11.045], [3.342, 8.028, 7.8], [1.396, 0.926, 5.445], [5.08, 5.308, 6.74], [1.287, 8.607, 12.604], [1.465, 5.912, 10.937], [7.493, 1.018, 7.836], [0.448, 1.927, 11.907], [4.019, 7.46, 12.606], [1.676, 6.366, 6.34], [2.881, 5.6, 10.258], [6.414, 9.261, 12.393], [9.87, 2.858, 9.725], [4.261, 6.503, 5.942], [3.216, 9.408, 9.783], [9.591, 3.766, 13.805], [0.707, 5.04, 6.689], [9.178, 9.382, 11.083], [0.707, 1.94, 7.717], [4.7, 3.6, 10.436], [5.08, 1.998, 7.786], [7.817, 9.762, 11.851], [9.01, 5.077, 21.677], [6.652, 8.024, 17.929], [5.592, 8.424, 15.725], [3.759, 2.49, 22.782], [7.259, 2.491, 22.784], [1.028, 7.65, 17.116], [5.508, 6.439, 23.157], [1.232, 6.735, 15.314], [1.791, 2.409, 18.699], [7.799, 5.751, 17.314], [8.652, 8.332, 15.66], [7.229, 7.167, 15.923], [0.255, 9.213, 21.401], [9.011, 3.634, 23.206], [3.758, 9.212, 21.398], [9.029, 1.198, 14.341], [7.404, 10.576, 17.444], [3.762, 6.491, 21.198], [3.394, 5.305, 17.367], [0.47, 10.416, 17.515], [7.253, 9.211, 21.399], [9.003, 10.325, 21.684], [7.256, 6.492, 21.198], [9.004, 1.191, 23.156], [5.526, 0.325, 19.367], [0.239, 6.743, 19.103], [5.506, 10.329, 21.687], [7.263, 3.962, 21.39], [2.007, 3.632, 23.2], [0.208, 1.121, 19.094], [7.07, 2.904, 17.804], [2.119, 9.145, 18.024], [8.878, 5.186, 19.612], [0.259, 6.493, 21.197], [5.511, 5.079, 21.675], [5.507, 1.194, 23.163], [0.255, 7.736, 22.787], [9.016, 10.563, 19.623], [3.757, 7.737, 22.787], [9.2, 2.479, 19.12], [9.002, 8.88, 23.211], [2.008, 10.512, 19.598], [8.819, 4.021, 17.86], [10.341, 6.364, 14.087], [7.447, 6.682, 19.122], [0.257, 2.489, 22.781], [2.006, 6.437, 23.153], [3.761, 3.961, 21.388], [2.007, 1.19, 23.154], [0.254, 1.242, 21.197], [3.225, 6.567, 15.071], [7.464, 1.245, 19.039], [7.253, 7.736, 22.788], [5.52, 5.741, 19.524], [1.788, 4.149, 17.716], [2.006, 10.324, 21.682], [5.557, 9.606, 17.346], [3.714, 6.469, 19.043], [1.393, 4.646, 15.686], [5.604, 4.584, 15.867], [2.05, 5.206, 19.514], [9.987, 2.975, 16.632], [3.764, 1.242, 21.2], [2.006, 8.88, 23.21], [3.653, 1.348, 18.991], [1.338, 1.99, 14.835], [7.254, 1.242, 21.2], [0.259, 3.962, 21.386], [5.504, 8.883, 23.216], [2.01, 5.076, 21.675], [9.007, 6.439, 23.155], [5.509, 3.636, 23.202], [3.874, 8.769, 14.244], [3.605, 10.536, 17.464], [4.389, 2.806, 18.018], [5.72, 1.398, 15.837], [6.424, 4.572, 14.276], [1.945, 7.804, 19.488], [3.612, 3.294, 15.186], [0.105, 5.184, 17.832], [4.005, 8.174, 18.046], [3.836, 5.003, 15.605], [7.704, 5.789, 14.414], [5.475, 1.192, 14.096], [5.598, 2.908, 16.72], [3.689, 0.811, 14.213], [3.676, 1.179, 10.951], [9.128, 7.763, 19.166], [0.282, 3.33, 15.108], [9.111, 5.523, 13.27], [9.21, 10.377, 16.026], [6.034, 10.032, 13.763]]}, "run_times": ["melt and quench of 2 cells with the learned potential PET-MAD, 64 runs (164 atoms): 3,118 to 6,490 s each on 4 vCPUs (AMD EPYC).", "r²SCAN relaxation in VASP, 128 runs (164 atoms): 824 to 10,440 s each on 16 vCPUs (AMD EPYC, Intel Xeon).", "HSE06 single point in VASP, 4 runs (164 atoms): 1,146 to 2,116 s each on 16 vCPUs (AMD EPYC)."]}